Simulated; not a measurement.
{"material": "Cd(0001) on TiSi₂(111) (C54 structure)", "family": "metal films on silicides and a germanide", "design": {"metal": "Cd(0001)", "substrate": "TiSi2(111)"}, "interface": "Cd(0001) on TiSi₂(111) (C54 structure)", "metal_structure": "hcp", "model": "A clean film on a clean face, at 0 K. It is strained to a common cell with at least six of its atoms to a layer, and never to a smaller one or a multiple of that, even where the two lattices match, so it usually meets the face at many different sites. The work of adhesion is the work to part them, or twice the metal's surface energy if that is less. The contact angle follows from it by the Young–Dupré equation.", "method": "r²SCAN+rVV10 with PAW at 450 eV, in the DFT code. The learned potential PET-MAD searched for the face's reconstruction and the film's placing, and DFT relaxed the lowest that it found, with the ceramic's lower half held and the film's outer layers rigid. There is no dipole correction. Each material's crystal and surface energy, and an insulator's band edges, were calculated once beforehand, and aren't among this design's timed runs.", "check_against_measurements": {"summary": "No measurement of wetting was found for these crystals, so the values are unchecked. On insulating oxides and halides, the same method's changes were 0.73 J/m² off, against 0.84 for predicting none.", "properties": {}}, "work_of_adhesion_J_per_m2": 0.92, "work_to_part_J_per_m2": 0.94, "work_to_part_before_sides_relax_J_per_m2": 1.2, "work_to_part_by_PET_MAD_J_per_m2": 0.79, "given_back_as_sides_relax_J_per_m2": {"film": 0.24, "ceramic": 0.02}, "contact_angle_degrees": 0, "metal_surface_energy_J_per_m2": 0.46, "ceramic_surface_energy_mean_of_both_faces_J_per_m2": 1.87, "first_layer_above_highest_ceramic_atom_angstrom": 2.25, "first_layer_to_nearest_ceramic_atom": {"Cd–Si": {"least_angstrom": 2.74, "mean_angstrom": 2.93, "film_atoms": 12, "film_atoms_near_the_least": 10, "near_means_within_angstrom": 0.35}, "Cd–Ti": {"least_angstrom": 3.08, "mean_angstrom": 3.71, "film_atoms": 12, "film_atoms_near_the_least": 5, "near_means_within_angstrom": 0.35}}, "in_the_top_angstrom_of_a_cell_of_the_bare_face": "2 Si and 1 Ti", "area_angstrom2": 89.8, "film_principal_strains": [0.0055, -0.0246], "angle_as_laid_between_film_shortest_in_plane_bond_and_face_shortest_repeat_degrees": 7.8, "k_mesh": [4, 2, 1], "crystals": ["TiSi₂ is indexed in Fddd, with a = 4.771 Å, b = 8.210 Å, c = 8.514 Å, as DFT relaxed it. It started from the Crystallography Open Database's entry 1532210, which PET-MAD relaxed first."], "structure_relaxed_by_PET_MAD": {"cell_angstrom": [[-3.549, 4.73, 0.0], [-11.892, -9.46, 0.0], [0.0, 0.0, 32.254]], "elements": ["Si", "Si", "Si", "Si", "Si", "Si", "Si", "Si", "Ti", "Ti", "Ti", "Ti", "Ti", "Ti", "Ti", "Ti", "Si", "Si", "Si", "Si", "Si", "Si", "Si", "Si", "Si", "Si", "Si", "Si", "Si", "Si", "Si", "Si", "Ti", "Ti", "Ti", "Ti", "Ti", "Ti", "Ti", "Ti", "Si", "Si", "Si", "Si", "Si", "Si", "Si", "Si", "Si", "Si", "Si", "Si", "Si", "Si", "Si", "Si", "Ti", "Ti", "Ti", "Ti", "Ti", "Ti", "Ti", "Ti", "Si", "Si", "Si", "Si", "Si", "Si", "Si", "Si", "Cd", "Cd", "Cd", "Cd", "Cd", "Cd", "Cd", "Cd", "Cd", "Cd", "Cd", "Cd", "Cd", "Cd", "Cd", "Cd", "Cd", "Cd", "Cd", "Cd", "Cd", "Cd", "Cd", "Cd", "Cd", "Cd", "Cd", "Cd", "Cd", "Cd", "Cd", "Cd", "Cd", "Cd", "Cd", "Cd", "Cd", "Cd", "Cd", "Cd", "Cd", "Cd", "Cd", "Cd", "Cd", "Cd", "Cd", "Cd"], "positions_angstrom": [[-9.618, -2.09, 5.5], [-4.87, -2.09, 5.5], [-3.672, 2.64, 5.5], [-10.816, -6.82, 5.5], [-8.339, -4.016, 6.138], [-7.14, 0.714, 6.138], [-2.392, 0.714, 6.138], [-13.086, -4.016, 6.138], [-7.182, -1.746, 6.47], [-2.434, -1.746, 6.47], [-13.128, -6.477, 6.47], [-8.38, -6.477, 6.47], [-6.009, -4.522, 7.251], [-4.811, 0.208, 7.251], [-11.955, -9.253, 7.251], [-10.757, -4.522, 7.251], [-9.552, -2.315, 7.841], [-4.804, -2.315, 7.841], [-3.605, 2.415, 7.841], [-10.75, -7.046, 7.841], [-7.161, -0.378, 8.609], [-2.413, -0.378, 8.609], [-13.107, -5.108, 8.609], [-8.36, -5.108, 8.609], [-7.238, -2.9, 8.888], [-6.039, 1.83, 8.888], [-13.184, -7.63, 8.888], [-11.986, -2.9, 8.888], [-9.595, -0.939, 9.843], [-4.847, -0.939, 9.843], [-3.648, 3.791, 9.843], [-10.793, -5.669, 9.843], [-9.564, -3.48, 10.164], [-4.817, -3.48, 10.164], [-3.618, 1.25, 10.164], [-10.763, -8.21, 10.164], [-7.201, -1.568, 11.081], [-2.455, -1.564, 11.079], [-13.149, -6.292, 11.079], [-8.398, -6.296, 11.078], [-7.16, -4.105, 11.403], [-5.964, 0.624, 11.398], [-1.215, 0.627, 11.402], [-11.906, -4.105, 11.402], [-9.528, -2.148, 12.375], [-4.785, -2.138, 12.376], [-3.586, 2.592, 12.376], [-10.735, -6.869, 12.371], [-9.619, -4.641, 12.619], [-8.424, 0.089, 12.619], [-3.68, 0.096, 12.617], [-14.368, -4.643, 12.624], [-7.201, -2.735, 13.416], [-6.008, 1.998, 13.401], [-13.169, -7.456, 13.404], [-11.977, -2.727, 13.406], [-6.003, -0.5, 13.985], [-1.255, -0.508, 13.974], [-11.949, -5.242, 13.988], [-7.195, -5.256, 13.983], [-9.575, -3.365, 14.812], [-4.807, -3.369, 14.806], [-3.623, 1.382, 14.806], [-10.767, -8.074, 14.786], [-8.41, -1.138, 15.049], [-3.656, -1.1, 15.023], [-14.391, -5.811, 15.144], [-9.617, -5.84, 15.063], [-7.163, -3.187, 15.807], [-5.946, 1.72, 15.804], [-13.099, -7.796, 15.784], [-11.935, -3.132, 15.785], [-11.405, -3.979, 18.52], [-13.261, -1.701, 18.043], [-14.378, -4.327, 17.679], [-15.645, -6.857, 17.719], [-16.171, -1.863, 18.384], [-17.338, -4.484, 18.503], [-18.473, -7.142, 18.622], [-19.437, -9.663, 17.548], [-20.049, -4.896, 17.474], [-21.333, -7.406, 18.209], [-22.137, -10.824, 17.307], [-23.994, -8.589, 18.073], [-11.494, -1.976, 21.01], [-13.278, 0.407, 21.201], [-14.371, -2.448, 20.969], [-15.47, -5.261, 20.98], [-12.626, -4.809, 21.221], [-17.259, -2.875, 21.223], [-18.361, -5.673, 21.328], [-19.48, -8.468, 21.194], [-16.532, -8.071, 20.715], [-21.277, -6.027, 21.104], [-22.341, -8.732, 20.961], [-20.574, -11.035, 20.064], [-11.273, -3.784, 23.969], [-13.048, -1.419, 23.969], [-14.142, -4.178, 23.969], [-15.237, -6.938, 23.969], [-15.917, -1.813, 23.969], [-17.012, -4.573, 23.969], [-18.106, -7.332, 23.969], [-19.201, -10.091, 23.969], [-19.881, -4.967, 23.969], [-20.976, -7.726, 23.969], [-22.07, -10.486, 23.969], [-23.845, -8.12, 23.969], [-11.5, -2.076, 26.754], [-13.274, 0.289, 26.754], [-14.369, -2.47, 26.754], [-15.464, -5.23, 26.754], [-12.594, -4.836, 26.754], [-17.238, -2.865, 26.754], [-18.333, -5.624, 26.754], [-19.428, -8.383, 26.754], [-16.558, -7.989, 26.754], [-21.202, -6.018, 26.754], [-22.297, -8.777, 26.754], [-20.522, -11.142, 26.754]]}, "structure_relaxed_by_DFT": {"cell_angstrom": [[-3.549, 4.73, 0.0], [-11.892, -9.46, 0.0], [0.0, 0.0, 32.254]], "elements": ["Si", "Si", "Si", "Si", "Si", "Si", "Si", "Si", "Ti", "Ti", "Ti", "Ti", "Ti", "Ti", "Ti", "Ti", "Si", "Si", "Si", "Si", "Si", "Si", "Si", "Si", "Si", "Si", "Si", "Si", "Si", "Si", "Si", "Si", "Ti", "Ti", "Ti", "Ti", "Ti", "Ti", "Ti", "Ti", "Si", "Si", "Si", "Si", "Si", "Si", "Si", "Si", "Si", "Si", "Si", "Si", "Si", "Si", "Si", "Si", "Ti", "Ti", "Ti", "Ti", "Ti", "Ti", "Ti", "Ti", "Si", "Si", "Si", "Si", "Si", "Si", "Si", "Si", "Cd", "Cd", "Cd", "Cd", "Cd", "Cd", "Cd", "Cd", "Cd", "Cd", "Cd", "Cd", "Cd", "Cd", "Cd", "Cd", "Cd", "Cd", "Cd", "Cd", "Cd", "Cd", "Cd", "Cd", "Cd", "Cd", "Cd", "Cd", "Cd", "Cd", "Cd", "Cd", "Cd", "Cd", "Cd", "Cd", "Cd", "Cd", "Cd", "Cd", "Cd", "Cd", "Cd", "Cd", "Cd", "Cd", "Cd", "Cd"], "positions_angstrom": [[-9.618, -2.09, 5.5], [-4.87, -2.09, 5.5], [-3.672, 2.64, 5.5], [-10.816, -6.82, 5.5], [-8.339, -4.016, 6.138], [-7.14, 0.714, 6.138], [-2.392, 0.714, 6.138], [-13.086, -4.016, 6.138], [-7.182, -1.746, 6.47], [-2.434, -1.746, 6.47], [-13.128, -6.477, 6.47], [-8.38, -6.477, 6.47], [-6.009, -4.522, 7.251], [-4.811, 0.208, 7.251], [-11.955, -9.253, 7.251], [-10.757, -4.522, 7.251], [-9.552, -2.315, 7.841], [-4.804, -2.315, 7.841], [-3.605, 2.415, 7.841], [-10.75, -7.046, 7.841], [-7.161, -0.378, 8.609], [-2.413, -0.378, 8.609], [-13.107, -5.108, 8.609], [-8.36, -5.108, 8.609], [-7.238, -2.9, 8.888], [-6.039, 1.83, 8.888], [-13.184, -7.63, 8.888], [-11.986, -2.9, 8.888], [-9.595, -0.939, 9.843], [-4.847, -0.939, 9.843], [-3.648, 3.791, 9.843], [-10.793, -5.669, 9.843], [-9.564, -3.48, 10.164], [-4.817, -3.48, 10.164], [-3.618, 1.25, 10.164], [-10.763, -8.21, 10.164], [-7.22, -1.564, 11.07], [-2.476, -1.562, 11.067], [-13.169, -6.291, 11.064], [-8.417, -6.292, 11.067], [-7.175, -4.1, 11.4], [-5.98, 0.626, 11.391], [-1.23, 0.628, 11.398], [-11.924, -4.103, 11.4], [-9.544, -2.137, 12.359], [-4.804, -2.128, 12.361], [-3.608, 2.598, 12.356], [-10.746, -6.86, 12.352], [-9.61, -4.649, 12.627], [-8.413, 0.078, 12.631], [-3.668, 0.081, 12.625], [-14.361, -4.658, 12.63], [-7.196, -2.734, 13.438], [-6.01, 1.988, 13.403], [-13.175, -7.455, 13.403], [-11.967, -2.73, 13.424], [-6.011, -0.514, 14.019], [-1.278, -0.518, 13.993], [-11.959, -5.253, 14.012], [-7.206, -5.261, 13.993], [-9.599, -3.358, 14.818], [-4.83, -3.358, 14.811], [-3.628, 1.392, 14.8], [-10.787, -8.056, 14.767], [-8.41, -1.14, 15.072], [-3.65, -1.096, 15.041], [-14.396, -5.79, 15.127], [-9.588, -5.846, 15.04], [-7.159, -3.172, 15.819], [-5.917, 1.748, 15.783], [-13.095, -7.754, 15.774], [-11.956, -3.107, 15.818], [-11.336, -4.032, 18.47], [-13.132, -1.688, 18.289], [-14.233, -4.329, 17.681], [-15.467, -6.905, 17.864], [-16.02, -1.941, 18.414], [-17.215, -4.57, 18.453], [-18.37, -7.205, 18.611], [-19.4, -9.732, 17.611], [-20.012, -4.875, 17.588], [-21.24, -7.434, 18.235], [-22.126, -10.842, 17.422], [-23.925, -8.529, 18.135], [-11.48, -2.039, 21.078], [-13.282, 0.349, 21.157], [-14.38, -2.487, 21.11], [-15.503, -5.248, 21.132], [-12.637, -4.844, 21.147], [-17.299, -2.875, 21.099], [-18.414, -5.643, 21.248], [-19.516, -8.455, 21.136], [-16.612, -8.03, 20.959], [-21.31, -6.037, 21.166], [-22.35, -8.766, 21.035], [-20.57, -11.074, 20.211], [-11.296, -3.794, 23.881], [-13.071, -1.429, 23.881], [-14.166, -4.189, 23.881], [-15.26, -6.948, 23.881], [-15.94, -1.824, 23.881], [-17.035, -4.583, 23.881], [-18.13, -7.342, 23.881], [-19.224, -10.102, 23.881], [-19.904, -4.977, 23.881], [-20.999, -7.736, 23.881], [-22.094, -10.496, 23.881], [-23.868, -8.131, 23.881], [-11.523, -2.086, 26.667], [-13.297, 0.279, 26.667], [-14.392, -2.481, 26.667], [-15.487, -5.24, 26.667], [-12.618, -4.846, 26.667], [-17.262, -2.875, 26.667], [-18.356, -5.634, 26.667], [-19.451, -8.393, 26.667], [-16.582, -7.999, 26.667], [-21.226, -6.028, 26.667], [-22.32, -8.788, 26.667], [-20.546, -11.153, 26.667]]}, "work_of_adhesion_is_capped": "The calculated work to part is larger than the metal's own work of cohesion, so the work of adhesion is the latter. The work to part is the interface's, and a margin of under about 0.1 J/m² doesn't settle which would break first.", "run_times": ["search of a film's placings with PET-MAD (120 atoms): 96 s on 16 vCPUs (AMD EPYC).", "r²SCAN+rVV10 relaxation of a slab, 5 runs (48 to 120 atoms): 102 to 647 s each on 16 vCPUs (AMD EPYC, Intel Xeon)."]}